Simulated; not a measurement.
{"formula": "MoFe2Pt5", "space_group": "Pbam", "property": "altermagnetism and spin splitting", "method": {"name": "r²SCAN", "program": "dft", "known_error": "Its classing of a given order agreed with a second analysis for all 137 antiferromagnets in our tests, so it is as sure as the calculated order and structure."}, "notes": ["The values leave out spin–orbit coupling.", "The remaining notes are on the crystal's structure and ground state.", "r²SCAN puts the magnetic metals Cr, Fe and Co too low in energy beside many of their compounds, so one that has been made can seem unstable, most of all where that element is among its competing phases.", "r²SCAN can give a metal moments that are too large, or that the real one lacks, and can choose the wrong order."], "caution": "The crystal's structure or ground state is in some doubt; see the notes after the results.", "structure": {"cell": {"a": 5.481, "b": 11.049, "c": 3.87}, "sites": [["Mo", "2a", 0, 0, 0], ["Fe", "4h", 0.2539, 0.1261, 0.5], ["Pt", "2c", 0, 0.5, 0], ["Pt", "4g", 0.002, 0.2449, 0], ["Pt", "4h", 0.2424, 0.881, 0.5]], "relaxed_in": "r²SCAN", "starting_structure": "a calculated one from the Alexandria database"}, "values": {"is_altermagnet": false, "largest_spin_moment_within_a_sphere_μB": 3.39, "best_other_order_less_best_altermagnet_meV_per_magnetic_atom": -14}, "ground_state": {"method": "r²SCAN", "program": "dft", "energy_above_hull_meV_per_atom": 68, "magnetic_order": "antiferromagnetic"}, "notes_on_the_results": {"notes": ["In the calculated order, spins are opposed in 2/5 of the Fe–Fe pairs at 3.87 Å and in none at 3.94 Å. The real crystal's pattern can be another.", "It isn't an altermagnet, since a translation takes one spin's atoms to the other's, which makes the two spins' bands the same at every k-point. Of the orders that were searched, the best altermagnet lies 14 meV per Fe higher. That compares the best order of each sort on the structure and k-points of the search's rougher runs, and so leaves out what each gains by relaxing. The two oppose about the same shares of the near pairs of spins, so a list of orders by those shares may show them as one.", "The remaining notes are on the crystal's structure and ground state.", "In its magnetic order, a distortion shifts atoms by up to 0.02 Å, which is averaged out in the structure that is given."]}}